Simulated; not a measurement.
{"formula": "Ag7VF12", "space_group": "R-3", "property": "magnetocrystalline anisotropy and orbital moments", "method": {"name": "r²SCAN with spin–orbit coupling, by second variation with a local stand-in for r²SCAN's exchange–correlation kernel in the spins' response", "program": "dft", "known_error": "Our tests hardly cover such a crystal, and so don't give its error."}, "notes": ["These values belong to the calculated collinear order, which may well not be the real one, and another order would have others.", "Orbital moments are means over a site's atoms, within atomic spheres, in second variation, and positive where parallel to the atom's spin.", "None of the insulators with first-row d³ or high-spin d⁵ ions that we set against measurement had a measured anisotropy over 0.3 meV per magnetic atom. Where the calculated one was larger, PBE and r²SCAN have differed by as much as a factor of two or three.", "The finest k-mesh has 432 points, with 166 empty bands and a smearing of 0.05 eV.", "The anisotropy is for 0 K, and includes the dipolar energy. We haven't tested the orbital moments against measurements.", "An element's sites are numbered as they come in the structure.", "The remaining notes are on the crystal's structure and ground state.", "r²SCAN can choose the wrong magnetic order, or give one to a crystal that really has none."], "caution": "Some of these results are doubtful; see the notes after them.", "values": {"anisotropy_constant_MJ_per_m3": -0.18, "anisotropy_energy_meV_per_magnetic_atom": -0.34, "easy_plane_at_right_angles_to": "c", "direction_is_clear_of_the_known_error": null, "orbital_moments_μB": {"spins along c": {"Ag1": 0.008, "Ag2": 0.017, "V": 0.007}, "spins along a": {"Ag1": 0.004, "Ag2": 0.01, "V": -0.014}}}, "structure": {"cell": {"a": 10.376, "c": 9.678}, "sites": [["Ag", "3a", 0, 0, 0], ["Ag", "18f", 0.0684, 0.4419, 0.8198], ["V", "3b", 0, 0, 0.5], ["F", "18f", -0.0506, 0.8368, 0.6052], ["F", "18f", 0.1261, 0.6774, 0.7755]], "relaxed_in": "r²SCAN", "starting_structure": "a calculated one from the Alexandria database"}, "ground_state": {"method": "r²SCAN", "program": "dft", "energy_above_hull_meV_per_atom": 31, "magnetic_order": "ferrimagnetic", "kind_of_order_is_decided_in_this_method": false}, "notes_on_the_results": {"notes": ["These values may be far off, even in sign, since it is an insulator whose V has 0 of one spin's d orbitals, and none of the other's, over 80% full.", "Spin–orbit coupling is added to the collinear state by second variation. In r²SCAN the spin moments within atomic spheres are Ag2 −0.04, V 0.29 μB. Without spin–orbit coupling, and on a rough k-mesh, the gap is about 0.2 eV.", "The spins come out lying in the plane at right angles to c. Along c they cost 0.337 meV per magnetic atom more, so K = −0.179 MJ/m³, to within about 0.001 from the k-points and their smearing. In our tests on insulators semilocal functionals have missed by as much as this K, so which direction is easiest is in some doubt.", "In meV per magnetic atom, the energy along a less that along c is made of −0.337 from spin–orbit coupling in second variation and +0.000 from the dipolar fields of every atom's moment, an anion's too (without a sample's shape). Half the change in each element's spin–orbit energy is Ag −0.291, V −0.087, F −0.004. That splits what two elements cause together equally between them, and would add up to the first part if second order were exact.", "The remaining notes are on the crystal's structure and ground state.", "The crystal's relaxation moved far from the starting structure.", "The magnetic order is undecided, since the lowest states are too close to rank with confidence.", "In r²SCAN, a gap as narrow as this crystal's is often half the real one, or less."]}, "run_times": {"this_property": ["r²SCAN single point with force-theorem magnetic anisotropy, 2 runs (20 atoms, 54 k-points, spin-polarised): 42 s and 97 s (432-point k-mesh for the non-self-consistent bands) on 16 vCPUs (AMD EPYC).", "pymatgen, Ewald sums of magnetic dipoles: 1 s on 4 vCPUs (AMD EPYC).", "Together these used 37 vCPU-minutes."]}}